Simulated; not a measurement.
{"formula": "Sr3TiVO7", "space_group": "I4mm", "property": "lattice thermal conductivity", "of": {"temperature_K": 300}, "method": {"name": "harmonic phonons by finite displacements in r²SCAN+U", "program": "Our DFT code for the forces and phonopy 4.13 for the interpolation, with our own scripts for the force constants and sums", "known_error": "In our tests of r²SCAN, 11 of 136 crystals with a measured structure had an imaginary mode, and in 7 crystals whose lowest mode was at 20i to 73i cm⁻¹, VASP's lay within 9 cm⁻¹ of it."}, "notes": ["Its magnetic state has less symmetry than its space group, as has any distortion that comes with it, which can split modes, and where it makes two kinds of one named point, the softer is listed.", "Wavevectors q are in the reciprocal axes of the conventional cell.", "The remaining notes are on the crystal's structure and ground state.", "r²SCAN+U can choose the wrong magnetic order, or give one to a crystal that really has none.", "A U can give moments to a compound with one d electron that really has none, as it does the metal SrVO₃, and VO₂, whose ions really pair."], "caution": "Some of these results are doubtful; see the notes after them.", "values": {"conductivity_W_per_m_K": null}, "structure": {"cell": {"a": 3.911, "c": 20.034}, "sites": [["Sr", "2a", 0, 0, 0], ["Sr", "2a", 0, 0, 0.1766], ["Sr", "2a", 0, 0, 0.365], ["Ti", "2a", 0, 0, 0.7778], ["V", "2a", 0, 0, 0.5828], ["O", "2a", 0, 0, 0.4893], ["O", "2a", 0, 0, 0.6779], ["O", "2a", 0, 0, 0.8747], ["O", "4b", 0, 0.5, 0.0844], ["O", "4b", 0, 0.5, 0.276]], "relaxed_in": "r²SCAN+U (U = 1.4 eV on Ti and 1 eV on V)", "starting_structure": "a calculated one, made by putting other elements into a structure from the Materials Project or the Crystallography Open Database and relaxing it with the learned potential PET-OMat"}, "ground_state": {"method": "r²SCAN+U", "program": "our DFT code", "energy_above_hull_meV_per_atom": 4, "magnetic_order": "antiferromagnetic", "kind_of_order_is_decided_in_this_method": false}, "notes_on_the_results": {"notes": ["No conductivity was calculated, since the Boltzmann equation needs every phonon to be real.", "There are imaginary modes at 3 of the 5 wavevectors that were calculated. The lowest calculated mode is 254i cm⁻¹ at q = (1/2, 1/2, 0). It has 97% of its kinetic energy on O. O moves furthest. So the crystal, as calculated, would distort at 0 K. But the noise in the force constants is put at 0.52 eV/Å², far above the usual. With a Hubbard U that can mean that the slightest shifts rearrange the electrons, so that the forces aren't proportional to them. The size of that frequency then means little.", "With a Hubbard U, so large an imaginary mode, beside unusually noisy force constants, may mean that the electrons' calculated state is itself unstable, or nearly so, to an order of charges or orbitals that its cell or symmetry leaves out. It then doesn't show that the real crystal distorts. So none of its frequencies counts as a value.", "The remaining notes are on the crystal's structure and ground state.", "The magnetic order is undecided, since a last start reached a state below the one that is given, and no other orders were tried there.", "Relaxed from bonds that are long and short in turn from ion to ion, which the starting structure's symmetry forbids, the crystal reaches a state with parallel spins that lies 23 meV per V below the state that is given, with a gap of about 0.6 eV. That shifts atoms by up to 0.06 Å, and the gain includes any tilts or other moves that come with it. So it would distort, and the values are the undistorted crystal's."]}, "run_times": {"this_property": ["Our DFT code, r²SCAN+U single point, 97 runs (spin-polarised): from 45 s (24 atoms, 160 k-points) to 8.6 min (48 atoms, 80 k-points) on 16 vCPUs (AMD EPYC), summing to 7.1 h.", "Our DFT code, PBEsol+U single point, 4 runs (24 atoms, spin-polarised): from 13 s (24 k-points, light settings) to 24 s (32 k-points) on 4 vCPUs (AMD EPYC), summing to 74 s.", "Our DFT code, PBEsol+U single point, 2 runs (24 atoms, spin-polarised): 21 s (160 k-points) and 21 s (128 k-points) on 16 vCPUs (AMD EPYC).", "Our DFT code, PBEsol+U search for the lowest filling of the orbitals, 2 runs (24 atoms, 15 k-points, spin-polarised, light settings): 10 s to 2.0 min each on 4 vCPUs (AMD EPYC).", "Our DFT code, PBEsol+U relaxation (24 atoms, 64 k-points, spin-polarised, 6 steps): 25 s on 16 vCPUs (AMD EPYC).", "Our DFT code, PBEsol+U single point with band energies, 2 runs (24 atoms, 128 k-points, spin-polarised): 27 s (bands at 12 k-points) and 52 s (bands at 99 k-points) on 16 vCPUs (AMD EPYC).", "Our DFT code, PBEsol+U DFPT permittivity and Born charges with their ground state (24 atoms, 128 k-points, 256-point k-mesh for the field's response in a reduced basis, spin-polarised): 5.6 min on 32 vCPUs (AMD EPYC).", "phonopy, phonon spectrum and thermal properties from given force constants (12 atoms): 3 s on 4 vCPUs (AMD EPYC).", "phonopy, phonon density of states from given force constants (12 atoms): 2 s on 4 vCPUs (AMD EPYC).", "Together these used 117 vCPU-hours."]}}